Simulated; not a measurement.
{"title": "Selective deposition: the packing of a layer of SiMe₃(NMe₂) [(dimethylamino)trimethylsilane] on Ru(0001), with a quarter layer of O in hcp hollows (2×2)", "series": [{"series": "Selective deposition: a layer of SiMe₃(NMe₂) [(dimethylamino)trimethylsilane] on each surface", "what_changes": "the surface"}, {"series": "Selective deposition: a layer of each inhibitor on Ru(0001), with a quarter layer of O in hcp hollows (2×2)", "what_changes": "the inhibitor"}], "layer": "a layer of SiC₃H₉ and C₂H₆N from SiMe₃(NMe₂), held by Si–O bonds", "equation": "SiMe₃(NMe₂) → SiC₃H₉* + C₂H₆N*", "notation": "A star marks what is bound to the surface. The bonds to the face that are named or listed are only those of each molecule's largest fragment.", "method": {"slab": "The slab was cut from the bulk crystal, with 4 atomic layers. The lowest 2 are held at the bulk's places. Its pattern was then repeated in a wider cell. For this record DFT relaxed all but the 56 held atoms of the slab's 119 (Ru₁₁₂O₇), in a periodic cell of 14.27 by 14.27 Å at 120° (1.76 nm²) that is 25 Å high.", "dft": "Plane-wave PAW DFT, with a cutoff of 540 eV (around which the plane waves fade out), a 2×2 mesh of k-points shifted from Γ by 0.5 and 0.5 of a step, Gaussian smearing of 0.2 eV and a dipole correction. Each gas is one molecule in a box, at the same cutoff. Structures were converged on r²SCAN+rVV10's own forces, nearly always to 0.04 eV/Å, and to 0.1 unless a doubt says otherwise, by our optimiser, in which a learned potential only chooses the next point. Each energy is then a single point with a search for lower electronic states, magnetic ones included. The values in optB88-vdW, rev-vdW-DF2 and RPBE are such single points on r²SCAN+rVV10's structures, and not those methods' own minima or saddles. RPBE has no dispersion term, so can put a state that dispersion binds, as it does a large adsorbed molecule, far too high.", "form": "Its form is the product of a first reaction on the clean face: scission of its Si–NMe₂ bond. Our rule on r²SCAN+rVV10's rates picked it as the likeliest to last, of the forms that were calculated.", "search": "Molecules were added one at a time, from 261 starts in all, which the potential PET-MAD (PET-MAD-S 1.6, learned from r²SCAN without spin), with D3(BJ) added, relaxed and ranked. In that search each took the lowest site that was left, and the earlier ones kept theirs, though DFT may have preferred other sites at each coverage. The best were also annealed from 450 K with a second learned potential. At each listed coverage DFT took a few steps from the best few of each search, and relaxed the lowest. A lower packing may exist."}, "known_errors": ["This method's transition states missed our check against measurements: r²SCAN+rVV10 put 18 of 19, mostly of small molecules on silicon and metals, lower against the gas than experiments do, and was off by 0.38 eV on average (76% of their mean size, or 3.7 decades in a rate at 250 °C), and rev-vdW-DF2 by 0.30 eV (59%). A second check judged r²SCAN+rVV10's mean errors by pass marks that we fixed beforehand. Its measurements are mostly of small molecules, and its desorptions mostly of weakly bound ones, near 200 K. The 55 free-energy barriers to desorption from metals were 22% off, mostly too high, which passes, but is no better than guessing one value for all (rev-vdW-DF2 was 30% off, mostly too low, and misses). Without Au and Ag r²SCAN+rVV10's error is 32%, which would miss. The 31 on bare oxides and graphite were 18% off, which passes (rev-vdW-DF2 was 29% off, and misses). The 20 prefactors of desorption were 1.5 decades off, mostly too high, which only just passes, but is no better than guessing one value for all. The 16 free-energy barriers to a first reaction on metals were 26% off, mostly too low, which misses (rev-vdW-DF2 was 26% off, mostly too low, and misses). The 14 free-energy barriers to a layer's decomposition on metals were 51% off, mostly too high, which misses, and is no better than guessing one value for all (rev-vdW-DF2 was 50% off, and misses). The worst was four times too high, in a perfect layer that left its fragments no free site, and 3 more layers gave no value. The 10 chances that a precursor reacts at a collision were 4.2 decades off, too high in 8, which misses, and is no better than guessing one value for all (rev-vdW-DF2 was 4.0 decades off, too high in 8, and misses). About half of those references are our estimates from the dose that saturates a face, whereas the calculation is for its best site. The 12 chances that H₂ or CH₄ reacts at a collision with a metal were 1.6 decades off, too high in 12, which passes (rev-vdW-DF2 was 1.0 decades off, too high in 10, and passes). The 43 full layers' densities were 27% off, which misses. On metals the outcome was right for 42 of 43 molecules that react on heating, and 18 of 27 that leave whole, which misses. Another 5 of its slowest cases hadn't ended. No rate was checked for a precursor of Mo, Ru or Hf, on a native oxide, or for any precursor on a layer.", "Of 30 random early layers that were searched again, twice as hard and from another seed, 28 (nine on conductors) were compared in r²SCAN+rVV10, as the other two had since been given another form. The full layer's count changed in 10 (36%), by one molecule in seven and by two in three, so its density is rough. At the same coverage the mean energy of adding moved by 0.05 eV on average (4% of its mean size), either way. The first molecule's moved by over 0.1 eV in five, and by 0.69 eV (32%) at most.", "Every molecule takes one form, that of the first on the clean face, and counts only if it lies about as close to the face as that. Later reactions, such as further bonds to the face or cross-links, are left out, as are the barriers to adding each molecule. The cell holds a whole number of molecules, so the density comes in steps of 0.57 per nm². A real layer has disorder and gaps that so small a cell can't show.", "Energies are electronic ones, extrapolated to no smearing, with no zero-point, thermal or entropy terms and no spin–orbit coupling. They hold for this slab and coverage, and the slab's size wasn't varied for this case.", "These are calculated steps on ideal slabs, and no forecast of whether or where a film grows, even where the methods agree. A rule that we built on such steps called 22 of 50 published cases of selective deposition rightly (44%), where always saying “no selectivity” gets 25."], "coverages": {"about": "An energy of adding is the equation's, for each molecule that was added since the row before, and is negative where that is favourable. Heights are those of each molecule's top atom above the clean face's four highest heavy atoms. The hidden share and the widest opening (a circle's diameter) are of the molecules' van der Waals spheres, seen from straight above. The spacing is the mean distance to the nearest molecule's foot. Charges are Bader's, for each molecule's largest fragment. All but the energies are r²SCAN+rVV10's.", "in_order": [{"molecules": 0, "per_nm2": 0.0, "dipole_e_Å": -0.14, "work_function_eV": 5.29}, {"molecules": 1, "per_nm2": 0.6, "energy_of_adding_eV": {"r²SCAN+rVV10": -2.33, "rev-vdW-DF2": -1.96, "optB88-vdW": -2.05, "RPBE": -0.1}, "bonds_to_the_face": {"Si–O": {"for_each_molecule": 1.0, "mean_Å": 1.7}}, "heights_Å": [3.5], "spacing_Å": 14.3, "hidden_share": 0.31, "widest_opening_Å": 8.5, "charge_e": 0.84, "dipole_e_Å": 0.86, "work_function_eV": 4.27}, {"molecules": 2, "per_nm2": 1.1, "is": "the full layer", "bonds_to_the_face": {"Si–O": {"for_each_molecule": 1.0, "mean_Å": 1.68}}, "heights_Å": [3.6, 4.0], "spacing_Å": 5.8, "hidden_share": 0.61, "widest_opening_Å": 3.3, "charge_e": 0.83, "dipole_e_Å": 1.38, "work_function_eV": 3.73}, {"molecules": 3, "per_nm2": 1.7, "is": "one more than the full layer", "bonds_to_the_face": {"Si–O": {"for_each_molecule": 1.0, "mean_Å": 1.67}}, "heights_Å": [3.7, 4.0, 4.2], "spacing_Å": 5.4, "hidden_share": 0.84, "widest_opening_Å": 2.4, "charge_e": 0.82, "dipole_e_Å": 1.61, "work_function_eV": 3.48}]}, "full_layer": {"criterion": "By our own criterion the layer is full once further molecules would each gain over 0.7 eV less than the first, on average. That includes 0.2 eV, as its first molecule lies deeper than in the separate calculation on the clean face. The rest is the least limit that we use.", "molecules": 2, "per_nm2": 1.1, "count_by_each_method_among_the_listed_coverages": {"r²SCAN+rVV10": 2, "rev-vdW-DF2": 2, "optB88-vdW": 2, "RPBE": 2}}, "values": [{"quantity": "the energy of adding the first molecule", "eV": {"r²SCAN+rVV10": -2.33, "rev-vdW-DF2": -1.96, "optB88-vdW": -2.05, "RPBE": -0.1}, "agreement": "The slab's 3 methods with dispersion agree on the sign, and span 0.37 eV, or 16% of r²SCAN+rVV10's value. RPBE, without dispersion, has the same sign as r²SCAN+rVV10."}, {"quantity": "the mean energy of adding a molecule, up to the full layer", "eV": {"r²SCAN+rVV10": -2.23, "rev-vdW-DF2": -1.9, "optB88-vdW": -2.02, "RPBE": 0.02}, "agreement": "The slab's 3 methods with dispersion agree on the sign, and span 0.33 eV, or 15% of r²SCAN+rVV10's value."}], "notes": ["On a 3×3 mesh of k-points, r²SCAN+rVV10 moves the first molecule's energy by +0.00 eV (0%).", "On a 3×3 mesh of k-points, r²SCAN+rVV10 moves the full layer's mean energy by +0.00 eV (0%)."], "structure": {"about": "The full layer as r²SCAN+rVV10 relaxed it, in Å, without the hydrogens on carbon. The vacuum lies along +z.", "cell_in_the_plane": [[14.27, 0.0], [-7.14, 12.36]], "molecules": ["Si 4.26 11.48 15.54; C 5.83 11.00 16.42; C 3.75 13.20 16.01; C 2.93 10.24 15.93; C 8.23 5.46 15.17; N 7.58 4.65 14.14; C 6.74 3.67 14.83", "Si 0.00 4.18 15.41; C 1.23 5.48 15.90; C -1.74 4.62 15.91; C 0.50 2.47 15.97; C -5.42 10.70 15.01; N -4.31 10.46 14.10; C -3.11 10.24 14.89"], "atoms_of_the_face_that_they_are_bonded_to": "Ru 8.64 3.92 12.46; Ru -4.60 9.21 12.44; Ru -4.12 11.72 12.43; Ru 6.71 5.58 12.46; Ru 6.11 2.94 12.26; O 0.00 4.12 13.73; O 4.55 11.47 13.89"}, "run_times": ["search for a layer's packing with the learned potential PET-MAD and D3(BJ), 4 runs (141 to 207 atoms): 299 to 577 s each on 32 vCPUs (Intel Xeon).", "r²SCAN+rVV10 relaxation, with the learned potential PET-MAD choosing the steps, 3 runs (119 to 141 atoms): 212 to 790 s each on 16 vCPUs (Intel Xeon).", "r²SCAN+rVV10 single point, with a search for lower electronic states, 7 runs (119 to 207 atoms): 2,444 to 6,321 s each on 16 vCPUs (AMD EPYC, Intel Xeon).", "anneals by molecular dynamics, and relaxations with a learned potential, and not DFT, 4 runs (141 to 207 atoms): 154 to 227 s each on one shared H100.", "r²SCAN+rVV10 start of a relaxation, with the learned potential PET-MAD choosing the steps, 20 runs (141 to 207 atoms): 277 to 1,741 s each on 16 vCPUs (AMD EPYC, Intel Xeon).", "r²SCAN+rVV10 relaxation of a molecule in the DFT code, with the learned potential PET-MAD choosing the steps (22 atoms): 44 s on 8 vCPUs (AMD EPYC).", "r²SCAN+rVV10 single point of a molecule in the DFT code, with a search for lower electronic states (22 atoms): 49 s on 8 vCPUs (AMD EPYC).", "search for a layer's weakest molecule with the learned potential PET-MAD and D3(BJ) (163 atoms): 56 s on 16 vCPUs (AMD EPYC).", "rev-vdW-DF2 single point, with a search for lower electronic states, 4 runs (119 to 185 atoms): 636 to 1,932 s each on 16 vCPUs (AMD EPYC, Intel Xeon).", "optB88-vdW single point, with a search for lower electronic states, 5 runs (119 to 185 atoms): 1,553 to 6,838 s each on 16 vCPUs (AMD EPYC, Intel Xeon).", "RPBE single point, with a search for lower electronic states, 5 runs (119 to 185 atoms): 973 to 2,729 s each on 16 vCPUs (AMD EPYC, Intel Xeon).", "a run of the DFT code that needed more memory (141 atoms): 3,158 s on 16 vCPUs (Intel Xeon).", "rev-vdW-DF2 single point, with a search for lower electronic states (141 atoms): 477 s on 32 vCPUs (AMD EPYC).", "rev-vdW-DF2 single point of a molecule in the DFT code, with a search for lower electronic states (22 atoms): 26 s on 8 vCPUs (AMD EPYC).", "optB88-vdW single point of a molecule in the DFT code, with a search for lower electronic states (22 atoms): 25 s on 8 vCPUs (AMD EPYC).", "RPBE single point of a molecule in the DFT code, with a search for lower electronic states (22 atoms): 50 s on 8 vCPUs (Intel Xeon).", "r²SCAN+rVV10 single point, with a search for lower electronic states, 3 runs (119 to 163 atoms): 1,164 to 3,294 s each on 32 vCPUs (AMD EPYC, Intel Xeon)."]}